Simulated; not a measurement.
{"formula": "Ca3MoN4", "space_group": "Pmn2_1", "property": "effective masses", "method": {"name": "r²SCAN without spin–orbit coupling or phonons, as the bare bands' conductivity masses, averaged over each edge's carriers at 300 K", "program": "The DFT code and BoltzTraP2 26.3.1", "known_error": "We have no test on bands as narrow as its holes', whose masses depend strongly on the functional, and whose real carriers often hop as small polarons, while in our tests the electrons' masses of 12 semiconductors were 8% off HSE06's."}, "notes": ["A carrier's mass is the harmonic mean over directions.", "The distance to the next band is the least at one k-point, among the states within 0.1 eV of the edge.", "Coordinates of k are in the reciprocal axes of the conventional cell.", "The remaining notes are on the crystal's structure and ground state.", "The gap in r²SCAN is typically 20 to 30% too narrow, by our tests."], "structure": {"cell": {"a": 7.644, "b": 6.61, "c": 5.173}, "sites": [["Ca", "2a", 0, 0.1512, 0], ["Ca", "4b", 0.2436, 0.3276, 0.5], ["Mo", "2a", 0, 0.8241, 0.4552], ["N", "2a", 0, 0.1041, 0.5291], ["N", "2a", 0, 0.8205, 0.1031], ["N", "4b", 0.2113, 0.6876, 0.5335]], "relaxed_in": "r²SCAN", "starting_structure": "a calculated one from the Open Quantum Materials Database"}, "values": {"electron_mass_mₑ": 2.3, "electron_masses_by_direction_mₑ": {"along c": 1.9, "along a": 2.0, "along b": 3.2}, "electron_density_of_states_mass_mₑ": 2.3, "effective_density_of_conduction_states_at_300_K_per_cm3": 9e+19, "conduction_bottom_at": "zone-boundary point k = (0, 0.5, 0)", "distance_to_the_next_conduction_band_eV": 0.09, "hole_mass_mₑ": 3.9, "hole_masses_by_direction_mₑ": {"along c": 3.1, "along a": 3.6, "along b": 5.7}, "hole_density_of_states_mass_mₑ": 4.4, "effective_density_of_valence_states_at_300_K_per_cm3": 2.3e+20, "valence_top_at": "zone-boundary point k = (0, 0.5, 0)", "distance_to_the_next_valence_band_eV": 0.0}, "ground_state": {"method": "r²SCAN", "program": "dft", "energy_above_hull_meV_per_atom": 0, "magnetic_order": "none"}, "run_times": {"this_property": ["r²SCAN single point with band energies, 5 runs (16 atoms, 54 k-points): from 13 s (bands at 45 k-points) to 28 s (bands at 320 k-points) on 16 vCPUs (AMD EPYC), summing to 1.9 min.", "r²SCAN single point with band energies (16 atoms, 54 k-points, bands at 1 k-point): 14 s on 4 vCPUs (AMD EPYC).", "BoltzTraP2, band interpolation and Boltzmann transport (16 atoms, 10 bands, 486 irreducible k-points): 7 s on 4 vCPUs (AMD EPYC).", "Together these used 31 vCPU-minutes."]}}